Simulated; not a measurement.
{"formula": "Th2C3", "space_group": "I-43d", "property": "relaxed structure and formation energy", "method": {"name": "r²SCAN", "program": "our DFT code", "known_error": "On alloys and other crystals with few anions or none in our tests, it missed measured formation enthalpies by 0.05 eV per atom and volumes by 1.5% on average. Its competing phases and elements may have used one too. Put on one zero, their energies agreed within 0.13 meV per atom in nine of ten, but about one magnetic run in fifty ended in another state."}, "notes": ["A learned potential took the relaxation's first steps, and DFT finished it. No distortion of lower symmetry was looked for, except any that an order of spins or orbitals brings, so the crystal may be unstable against one.", "The values with spin–orbit coupling rest on a further run, with no atom moved. All the others leave it out. In our tests on ThN and ThTe, the coupling raised the formation energy by 0.01 eV per atom in our DFT code, but by 0.06 and 0.03 in VASP.", "The hull is built from a list of measured and predicted phases of these elements, in the same method. Most of those were relaxed by a learned potential and then loosely by DFT, which in a few left the potential's cell as it was.", "In our tests the cohesive energies of Th to Cm missed by up to 1 eV per atom.", "The states at the Fermi level are averaged over about 0.1 eV.", "The formation energy is relative to fcc Th and graphite.", "Our list of phases has no other structure of this formula, so none was compared.", "Thorium has no stable isotope, so this crystal is radioactive."], "structure": {"cell": {"a": 8.569}, "sites": [["Th", "16c", 0.0471, 0.0471, 0.0471], ["C", "24d", 0.2927, 0, 0.25]], "relaxed_in": "r²SCAN", "before_relaxation": {"source": "a calculated one from the Materials Project", "space_group": "I-43d", "cell": {"a": 8.566}, "sites": [["Th", "16c", 0.047, 0.047, 0.047], ["C", "24d", 0.2924, 0, 0.25]]}}, "values": {"formation_energy_eV_per_atom": -0.379, "energy_above_hull_meV_per_atom": 22, "cohesive_energy_eV_per_atom": 7.32, "band_gap_eV": 0.0, "states_at_fermi_level_per_eV_per_atom": 0.37, "unenhanced_sommerfeld_coefficient_mJ_per_K2_per_mol_of_atoms": 0.87, "density_g_per_cm3": 10.56, "volume_Å3_per_atom": 15.73, "magnetic_order": "none", "formation_energy_with_spin_orbit_eV_per_atom": -0.383, "band_gap_with_spin_orbit_eV": 0.0, "states_at_fermi_level_with_spin_orbit_per_eV_per_atom": 0.33, "dimensions_of_bonding": 3, "is_polar": false, "nearest_neighbours_Å": {"C–C": 1.41, "Th–C": 2.58}, "neighbours": {"Th": "9 C (3 at 2.58, 3 at 2.76 and 3 at 2.92 Å) and 11 Th (3 at 3.57, 2 at 3.71 and 6 at 3.88 Å)", "C": "1 C at 1.41 Å and 6 Th (2 at 2.58, 2 at 2.76 and 2 at 2.92 Å)"}, "lowest_mixture_of_other_formulas": [{"formula": "ThC2", "space_group": "C2/c", "share_of_atoms": 0.6, "formation_energy_eV_per_atom": -0.393, "structure_is_from": "the Materials Project"}, {"formula": "ThC", "space_group": "Fm-3m", "share_of_atoms": 0.4, "formation_energy_eV_per_atom": -0.414, "structure_is_from": "the Materials Project"}], "energy_above_that_mixture_meV_per_atom": 22}, "measured": ["Measured: band gap 0 eV (a metal, no gap)."], "notes_on_the_results": {"notes": ["The relaxed crystal is itself among the listed phases, one from the Materials Project, and the Materials Project or the COD lists a sample in its space group.", "No lower state came from starting with parallel spins."]}, "run_times": {"relaxation_and_ground_state": ["Our DFT code, r²SCAN single point, 5 runs (20 atoms): from 13 s (5×5×5 k-mesh, light settings) to 27 s (5×5×5 k-mesh, spin-polarised, light settings) on 4 vCPUs (AMD EPYC), summing to 1.9 min.", "Our DFT code, r²SCAN relaxation (20 atoms, 5×5×5 k-mesh, 5 steps): 9 s on 16 vCPUs (AMD EPYC).", "Our DFT code, r²SCAN single point with band energies (20 atoms, 6×6×6 k-mesh, bands at 47 k-points): 21 s on 16 vCPUs (AMD EPYC).", "Our DFT code, r²SCAN single point with density of states (20 atoms, 4×4×4 k-mesh, 8×8×8 k-mesh for the density of states): 31 s on 4 vCPUs (AMD EPYC).", "Our DFT code, r²SCAN+SOC single point with density of states (20 atoms, 4×4×4 k-mesh, 8×8×8 k-mesh for the density of states): 28 s on 16 vCPUs (AMD EPYC).", "Together these used 25 vCPU-minutes."]}}